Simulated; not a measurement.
{"formula": "C12H11CdCl2N5O3", "space_group": "P-1", "property": "band gap", "method": {"name": "HSE06, without phonons or spin–orbit coupling, but for the values that name the coupling", "program": "dft", "known_error": "In our tests on 150 semiconductors to which it gave 1 to 4 eV, HSE06 missed the measured gap by 0.3 eV on average, and was up to about 1 eV too narrow in ionic ones."}, "notes": ["Coordinates of k are in the reciprocal axes of the conventional cell."], "structure": {"cell": {"a": 7.153, "b": 9.149, "c": 11.325, "alpha": 82.58, "beta": 90.02, "gamma": 88.43}, "sites": [["Cd", "2i", 0.2498, 0.4171, 0.4957], ["C", "2i", 0.0755, -0.0003, 0.7284], ["C", "2i", 0.1076, 0.144, 0.6801], ["C", "2i", 0.1283, 0.8873, 0.6631], ["C", "2i", 0.2132, 0.9217, 0.5531], ["C", "2i", 0.2231, 0.5755, 0.076], ["C", "2i", 0.2272, 0.4652, 0.0018], ["C", "2i", 0.2421, 0.0693, 0.511], ["C", "2i", 0.3167, 0.5173, 0.8956], ["C", "2i", 0.3318, 0.8314, 0.0662], ["C", "2i", 0.3369, 0.1101, 0.3976], ["C", "2i", 0.367, 0.6598, 0.9068], ["C", "2i", 0.4713, 0.7624, 0.8233], ["O", "2i", 0.0862, 0.2894, 0.1288], ["O", "2i", 0.1642, 0.2381, 0.9527], ["O", "2i", 0.5039, 0.8901, 0.8353], ["N", "2i", 0.1548, 0.3224, 0.0296], ["N", "2i", 0.1873, 0.1776, 0.5743], ["N", "2i", 0.3072, 0.6928, 0.0175], ["N", "2i", 0.3727, 0.2472, 0.3692], ["N", "2i", 0.4676, 0.3042, 0.2734], ["H", "2i", 0.0103, 0.9755, 0.8147], ["H", "2i", 0.0692, 0.2366, 0.7268], ["H", "2i", 0.1026, 0.7737, 0.6969], ["H", "2i", 0.1651, 0.5759, 0.164], ["H", "2i", 0.2569, 0.836, 0.5002], ["H", "2i", 0.2589, 0.9215, 0.0109], ["H", "2i", 0.2756, 0.8182, 0.156], ["H", "2i", 0.3383, 0.4559, 0.8215], ["H", "2i", 0.3775, 0.0249, 0.3436], ["H", "2i", 0.4796, 0.8558, 0.0693], ["H", "2i", 0.4841, 0.4142, 0.2739], ["Cl", "2i", 0.0463, 0.5256, 0.648], ["Cl", "2i", 0.433, 0.6217, 0.3687]], "relaxed_in": "r²SCAN+rVV10", "starting_structure": "a measured one from the Crystallography Open Database"}, "values": {"band_gap_eV": 3.22, "gap_type": "direct", "valence_top_at": "zone-boundary point k = (0.5, 0.5, 0.5)", "conduction_bottom_at": "zone-boundary point k = (0.5, 0.5, 0.5)", "least_direct_gap_eV": 3.22, "band_gap_with_spin_orbit_eV": 3.22}, "ground_state": {"method": "r²SCAN+rVV10", "program": "dft", "energy_above_hull_meV_per_atom": 327, "band_gap_eV": 2.43, "magnetic_order": "none"}, "notes_on_the_results": {"notes": ["The valence bands are as high at the zone-boundary point k = (0.5, 0, 0), to within 0.01 eV.", "The conduction bands are as low at the zone-boundary point k = (0.5, 0.5, 0), to within 0.01 eV.", "Spin–orbit coupling doesn't change the gap in r²SCAN on this structure, and so is taken not to change HSE06's.", "The remaining notes are on the crystal's structure and ground state.", "Its volume ends 6% smaller than in the measured structure from which it began. The calculation leaves out thermal and zero-point expansion."]}, "run_times": {"this_property": ["HSE06 single point with band energies (68 atoms, 12 k-points, bands at 6 k-points): 35 s on 32 vCPUs (AMD EPYC).", "r²SCAN single point, 2 runs (68 atoms): 11 s (18 k-points) and 29 s (60 k-points) on 16 vCPUs (AMD EPYC).", "r²SCAN single point with band energies, 2 runs (68 atoms, 18 k-points): 46 s (bands at 66 k-points) and 49 s (bands at 84 k-points) on 16 vCPUs (AMD EPYC).", "r²SCAN+SOC single point with band energies (68 atoms, 18 k-points, with a search for the band edges over many further k-points): 52 s on 16 vCPUs (AMD EPYC).", "Together these used 69 vCPU-minutes.", "Of these, the runs added for a study of the band edges with spin–orbit coupling (methods run: r²SCAN, r²SCAN+SOC) used 50 vCPU-minutes.", "A calculation may also rest on runs that weren't added for it."]}}